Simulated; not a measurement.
{"title": "B in place of Ge, by its depth in Cl-covered Ge(110)", "sort": "surface segregation", "process": "epitaxy on Ge from the vapour, or its doping, pretreatment or contamination", "equation": "B (deep) + Ge (shallow) → B (shallow) + Ge (deep)", "surface": "Cl-covered Ge(110): unreconstructed. Each dangling bond bears Cl. That layer is crowded, so taking an atom from it also relieves strain.", "series": [{"series": "surface segregation, as the crystal changes (dopant: B; face: (110); cover: Cl)", "what_changes": "the crystal", "here": "Ge"}, {"series": "surface segregation, as the face changes (dopant: B; crystal: Ge; cover: Cl)", "what_changes": "the face", "here": "(110)"}, {"series": "surface segregation, as the cover changes (dopant: B; crystal: Ge; face: (110))", "what_changes": "the cover", "here": "Cl"}, {"series": "surface segregation, as the dopant changes (crystal: Ge; face: (110); cover: Cl)", "what_changes": "the dopant", "here": "B"}], "method": {"slab": "The slab has 9 atomic layers, and was built at the bulk's r²SCAN+rVV10 lattice constants. Its lowest layer is held, as is the underside's ending of H. The top's reconstruction and cover were chosen, and weren't tested against others. The dopant was relaxed from the lattice's sites. No other form, such as an interstitial, was searched for. For this record DFT relaxed all but the 24 held atoms of the slab's 132 (BGe₁₀₇H₁₂Cl₁₂), in a periodic cell of 12.00 by 11.31 Å at 90° (1.36 nm²) that is 32.5 Å high.", "dft": "Plane-wave PAW DFT in our DFT code, with a cutoff of 510 eV (around which the plane waves fade out), a 2×2 mesh of k-points shifted from Γ by 0.5 and 0.5 of a step, Gaussian smearing of 0.02 eV and a dipole correction. Each gas is one molecule in a box, at the same cutoff. Structures were converged on r²SCAN+rVV10's own forces, to 0.03 eV/Å unless a doubt says otherwise, by our optimiser, in which a learned potential only chooses the next point. Each energy is then a single point with a search for lower electronic states, magnetic ones included. The values in HSE06-D3(BJ), rev-vdW-DF2 and RPBE are such single points on r²SCAN+rVV10's structures, and not those methods' own minima or saddles. RPBE has no dispersion term, so can put a state that dispersion binds, as it does a large adsorbed molecule, far too high.", "search": "Each slab was relaxed by DFT from the built lattice, with no search for rebuilt forms, so a lower form may exist."}, "known_errors": ["This sort of step missed our check against measurements. Against 6 measured segregation enthalpies on Si(001) and Ge(001), r²SCAN+rVV10 was off by 0.29 eV on average (53% of their mean size), and too low in 4. On the same structures the error was 0.30 eV (53%) in HSE06-D3(BJ), 0.26 eV (47%) in rev-vdW-DF2, 0.28 eV (51%) in RPBE. Of 9 differences over 0.3 eV between those cases, r²SCAN+rVV10 had the right sign in 8, and was off by 0.39 eV (72%) on average. The references are all one laboratory's, from growth that may not have reached equilibrium, and no compound was checked.", "On our structures, mostly of non-metals, VASP's single points repeated 133 of r²SCAN+rVV10's barriers to 0.008 eV on average (1% of their mean size), and 159 reaction energies to 0.012 eV (1%). A finer k-mesh moved such values by under 0.01 eV on average (under 1%), and by 0.17 eV at most.", "Segregation energies can depend more on the k-mesh than that average, where the dopant gives a carrier. A dopant can also give its carrier to the surface's own states, and its energy then needn't have levelled off by the deep reference's layer.", "Energies are electronic ones, extrapolated to no smearing, with no zero-point, thermal or entropy terms and no spin–orbit coupling. They hold for this slab and coverage, and the slab's size wasn't varied for this case."], "values": [{"quantity": "segregation energy to the top atomic layer", "definition": "The neutral slab's energy with the B atom there, less that with it in the sixth atomic layer, so it's negative where the shallower site is favoured. There is one B atom to 136 Å² of the face, so neither state is the dilute bulk's. In a covered site the B atom starts bonded to that site's Cl.", "eV": {"r²SCAN+rVV10": -0.5, "HSE06-D3(BJ)": -0.52, "rev-vdW-DF2": -0.49, "RPBE": -0.54}, "agreement": "The slab's 3 methods with dispersion agree on the sign, and span 0.03 eV, or 6% of r²SCAN+rVV10's value. RPBE, without dispersion, has the same sign as r²SCAN+rVV10."}, {"quantity": "segregation energy to the second atomic layer", "definition": "As for the value before, at this site.", "eV": {"r²SCAN+rVV10": -0.26, "HSE06-D3(BJ)": -0.29, "rev-vdW-DF2": -0.23, "RPBE": -0.25}, "agreement": "The slab's 3 methods with dispersion agree on the sign, and span 0.06 eV, or 23% of r²SCAN+rVV10's value. RPBE, without dispersion, has the same sign as r²SCAN+rVV10."}, {"quantity": "segregation energy to the third atomic layer", "definition": "As for the value before, at this site.", "eV": {"r²SCAN+rVV10": -0.09, "HSE06-D3(BJ)": -0.1, "rev-vdW-DF2": -0.09, "RPBE": -0.09}, "agreement": "The slab's 3 methods with dispersion agree on the sign, and span 0.01 eV. RPBE, without dispersion, has the same sign as r²SCAN+rVV10."}, {"quantity": "segregation energy to the fourth atomic layer", "definition": "As for the value before, at this site.", "eV": {"r²SCAN+rVV10": -0.05, "HSE06-D3(BJ)": -0.05, "rev-vdW-DF2": -0.06, "RPBE": -0.07}, "agreement": "The slab's 3 methods with dispersion agree on the sign, and span 0.01 eV. RPBE, without dispersion, has the same sign as r²SCAN+rVV10."}, {"quantity": "segregation energy to the top atomic layer, with that site's Cl gone to the gas as ½ Cl₂", "definition": "The energy of the slab with a bare B atom in its top layer and of half a Cl₂ molecule, less that of the wholly covered slab with the B atom in the sixth atomic layer.", "eV": {"r²SCAN+rVV10": 1.3, "HSE06-D3(BJ)": 1.09, "rev-vdW-DF2": 1.31, "RPBE": 0.65}, "agreement": "The slab's 3 methods with dispersion agree on the sign, and span 0.22 eV, or 17% of r²SCAN+rVV10's value. RPBE, without dispersion, has the same sign as r²SCAN+rVV10."}], "notes": ["In HSE06-D3(BJ) the total moment of 5 of the states doesn't fit the number of electrons, since levels are partly filled over the k-points. A state with a gap may lie lower in that method."], "states": {"about": "All of these are r²SCAN+rVV10's, unless a key names another method. An atom's number is its place in the cell, and a bonded neighbour is any atom within about 1.3 times the sum of the covalent radii, which at a saddle can be a mere contact. Bader's charges are left out where their basins were doubtful, and on a slab with covalent bonds between like atoms, where their signs can mislead. Löwdin's are on another scale, and are too positive by the electrons that their orbitals miss, as their mean shows. A slab's gap and edges are those of the whole thin slab at its k-points, surface states and underside included, so they aren't the material's own. Those points omit Γ, so they can overstate even the slab's gap, and serve only to compare states. Where a molecule has no bound empty level, its LUMO is a state of its box. The dipole is the whole cell's, and is positive where its positive end is on top.", "each": [{"state": "B in the top atomic layer", "formula": "BGe₁₀₇H₁₂Cl₁₂", "forms_relaxed_by_dft": 1, "bonded_neighbours_Å": {"B8": "Cl131 1.81, Ge20 2.08, Ge5 2.10, Ge4 2.11"}, "loewdin_charges_e": {"B8": -0.45, "mean of all atoms": 0.03}, "gap_eV": {"r²SCAN+rVV10": 0.0, "HSE06-D3(BJ)": 0.0}, "dipole_e_Å": -1.63, "positions_Å": "Ge4 2.28 4.53 23.14; Ge5 5.72 4.53 23.15; B8 4.01 5.74 23.00; Ge20 3.99 6.90 21.27; Cl131 3.99 6.87 24.41"}, {"state": "B in the second atomic layer", "formula": "BGe₁₀₇H₁₂Cl₁₂", "forms_relaxed_by_dft": 1, "bonded_neighbours_Å": {"B20": "Ge8 2.07, Ge32 2.10, Ge22 2.12, Ge23 2.15"}, "loewdin_charges_e": {"B20": -0.64, "mean of all atoms": 0.03}, "gap_eV": {"r²SCAN+rVV10": 0.0, "HSE06-D3(BJ)": 0.0}, "dipole_e_Å": -1.58, "positions_Å": "Ge8 4.01 5.85 22.72; B20 3.99 7.08 21.06; Ge22 2.25 8.28 21.22; Ge23 5.77 8.28 21.23; Ge32 4.01 5.84 19.37"}, {"state": "B in the third atomic layer", "formula": "BGe₁₀₇H₁₂Cl₁₂", "forms_relaxed_by_dft": 1, "bonded_neighbours_Å": {"B32": "Ge20 2.10, Ge44 2.11, Ge29 2.14, Ge28 2.16"}, "loewdin_charges_e": {"B32": -0.6, "mean of all atoms": 0.03}, "gap_eV": {"r²SCAN+rVV10": 0.0, "HSE06-D3(BJ)": 0.0}, "dipole_e_Å": -1.51, "positions_Å": "Ge20 3.99 6.92 20.82; Ge28 2.24 4.43 19.23; Ge29 5.75 4.43 19.23; B32 4.01 5.67 19.13; Ge44 3.99 6.89 17.41"}, {"state": "B in the fourth atomic layer", "formula": "BGe₁₀₇H₁₂Cl₁₂", "forms_relaxed_by_dft": 1, "bonded_neighbours_Å": {"B44": "Ge32 2.12, Ge56 2.13, Ge46 2.14, Ge47 2.17"}, "loewdin_charges_e": {"B44": -0.58, "mean of all atoms": 0.03}, "gap_eV": {"r²SCAN+rVV10": 0.0, "HSE06-D3(BJ)": 0.0}, "dipole_e_Å": -1.43, "positions_Å": "Ge32 4.01 5.82 18.89; B44 3.99 7.06 17.16; Ge46 2.24 8.31 17.22; Ge47 5.76 8.31 17.22; Ge56 4.01 5.84 15.42"}, {"state": "B in the sixth atomic layer", "formula": "BGe₁₀₇H₁₂Cl₁₂", "forms_relaxed_by_dft": 1, "bonded_neighbours_Å": {"B68": "Ge56 2.13, Ge80 2.14, Ge70 2.14, Ge71 2.17"}, "loewdin_charges_e": {"B68": -0.58, "mean of all atoms": 0.03}, "gap_eV": {"r²SCAN+rVV10": 0.0, "HSE06-D3(BJ)": 0.0}, "dipole_e_Å": -1.28, "positions_Å": "Ge56 4.01 5.83 14.92; B68 3.99 7.06 13.17; Ge70 2.24 8.30 13.20; Ge71 5.76 8.30 13.20; Ge80 4.00 5.83 11.42"}, {"state": "B in the top atomic layer, without that site's Cl", "formula": "BGe₁₀₇H₁₂Cl₁₁", "forms_relaxed_by_dft": 1, "bonded_neighbours_Å": {"B8": "Ge20 2.03, Ge4 2.05, Ge5 2.05"}, "loewdin_charges_e": {"B8": -0.37, "mean of all atoms": 0.03}, "gap_eV": {"r²SCAN+rVV10": 0.99, "HSE06-D3(BJ)": 1.32}, "band_edges_from_the_vacuum_eV": {"r²SCAN+rVV10": {"highest_filled": -6.47, "lowest_empty": -5.48}, "HSE06-D3(BJ)": {"highest_filled": -6.68, "lowest_empty": -5.36}}, "dipole_e_Å": -1.36, "positions_Å": "Ge4 2.24 4.54 23.12; Ge5 5.76 4.54 23.12; B8 4.00 5.48 22.64; Ge20 4.00 6.93 21.22"}, {"state": "Cl₂ in the gas", "formula": "Cl₂", "bonded_neighbours_Å": {"Cl1": "Cl2 1.99"}, "loewdin_charges_e": {"Cl1": 0.05, "mean of all atoms": 0.05}, "homo_lumo_gap_eV": {"r²SCAN+rVV10": 3.47, "HSE06-D3(BJ)": 4.75}}]}, "run_times": ["r²SCAN+rVV10 relaxation in our DFT code, with the learned potential PET-MAD choosing the steps, 5 runs (132 atoms): 469 to 1,358 s each on 32 vCPUs (AMD EPYC, Intel Xeon).", "r²SCAN+rVV10 single point in our DFT code, with a search for lower electronic states, 5 runs (132 atoms): 186 to 313 s each on 32 vCPUs (AMD EPYC, Intel Xeon).", "r²SCAN+rVV10 relaxation in our DFT code, with the learned potential PET-MAD choosing the steps (131 atoms): 1,346 s on 16 vCPUs (Intel Xeon).", "r²SCAN+rVV10 single point in our DFT code, with a search for lower electronic states (131 atoms): 644 s on 16 vCPUs (AMD EPYC).", "r²SCAN+rVV10 relaxation of a molecule in our DFT code, with the learned potential PET-MAD choosing the steps (2 atoms): 25 s on 8 vCPUs (AMD EPYC).", "r²SCAN+rVV10 single point of a molecule in our DFT code, with a search for lower electronic states (2 atoms): 19 s on 8 vCPUs (AMD EPYC).", "rev-vdW-DF2 single point in our DFT code, with a search for lower electronic states, 5 runs (132 atoms): 292 to 2,084 s each on 32 vCPUs (AMD EPYC, Intel Xeon).", "RPBE single point in our DFT code, with a search for lower electronic states, 5 runs (132 atoms): 297 to 444 s each on 32 vCPUs (AMD EPYC, Intel Xeon).", "HSE06-D3(BJ) single point in our DFT code, with a search for lower electronic states, 5 runs (132 atoms): 817 to 2,397 s each on 60 vCPUs (AMD EPYC).", "rev-vdW-DF2 single point in our DFT code, with a search for lower electronic states (131 atoms): 408 s on 16 vCPUs (Intel Xeon).", "RPBE single point in our DFT code, with a search for lower electronic states (131 atoms): 957 s on 16 vCPUs (Intel Xeon).", "HSE06-D3(BJ) single point in our DFT code, with a search for lower electronic states (131 atoms): 1,624 s on 32 vCPUs (Intel Xeon).", "rev-vdW-DF2 single point of a molecule in our DFT code, with a search for lower electronic states (2 atoms): 15 s on 8 vCPUs (Intel Xeon).", "RPBE single point of a molecule in our DFT code, with a search for lower electronic states (2 atoms): 8 s on 8 vCPUs (Intel Xeon).", "HSE06-D3(BJ) single point of a molecule in our DFT code, with a search for lower electronic states (2 atoms): 13 s on 8 vCPUs (Intel Xeon).", "ωB97M-V single point of a molecule in our DFT code, with a search for lower electronic states (2 atoms): 32 s on 8 vCPUs (Intel Xeon)."]}